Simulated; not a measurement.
{"material": "Two layers of SnS₂, antiparallel, at −4% biaxial strain", "series": ["Two layers of SnS₂, antiparallel: the biaxial strain changes"], "method": "Plane-wave PAW DFT in VASP, with static nuclei and a dipole correction, for a free-standing stack. It's relaxed in r²SCAN+rVV10 at 380 eV and 12×12 k-points, and again in each of rev-vdW-DF2, optB86b-vdW and LDA, on that method's own lattice. The lattice is the lone layer's, with the stated strain (positive is tensile). HSE06-D3(BJ) gives single points on the r²SCAN+rVV10 structures, at 350 eV and 9×9 k-points. The RPA is a single point on PBEsol's orbitals at the r²SCAN+rVV10 structures, at 350 eV and 6×6 k-points in a cell 21 Å high, extrapolated from a response of up to 150 eV, without its long-wave term. Levels are generalised Kohn–Sham ones, on the mesh and the lines of symmetry, or for HSE06 on its mesh and at the main method's edges and valleys. Spin–orbit coupling is left out unless it's named, and starts with spin were tried in r²SCAN+rVV10. Each layer's type of structure is assumed, and it may never have been made in that form. The whole upper layer is shifted along the cell's long diagonal, and at each shift only its mean place in the plane is held. Each stacking keeps its symmetry, which in the hollows is threefold. Barriers and stresses are read from a Fourier series through those energies and slopes. Real bilayers switch by moving their walls, so the barrier gives no coercive field. The FFT grids are set by hand, so that compared runs share them, and VASP warns wherever one is under its accurate size.", "definitions": "In the eclipsed stacking the facing anions lie over each other, and the hollow ones are a third and two thirds of the cell's long diagonal from it. A stacking's letters are its planes' sites from the bottom, with capitals for the anions and a space between layers. Two layers are parallel if the sites run the same way from the first plane of each to its second. The binding energy is against the layers alone on the same lattice, per area of one interface, and a spacing is between the facing planes of atoms. The potential's step is the electrostatic potential in the vacuum above less that below, and so is positive where the dipole points up. An electron's vacuum level is that much higher below than above. The polarisation is the dipole per area, which is ε₀ times the step. The moved electrons are those that cross the middle of a gap as the layers are put together.", "known_errors": ["Against measurements, r²SCAN+rVV10's mean absolute error, as a share of their mean, is 16% for the steps of BN's and four dichalcogenides' parallel stacks of 2 to 6 layers (chiefly Wang et al., arXiv:2108.07659, and Cao et al., arXiv:2407.20303; 14 values, mostly too low; 18% in changes between like cases, with 13 of 16 the right way; mark met); 2.8% for a BN bilayer's steps up to 1.7 GPa (arXiv:2609.30491; 5 values, mostly too high; 13% in changes between like cases, with 10 of 10 the right way; mark met); 6% for the splittings at K between the layers of WSe₂ (2 values; 36% in changes between like cases, with 1 of 1 the right way; mark met); 7% for bilayers' shear modes (10 values, mostly too low; 29% in changes between like cases, with 4 of 4 the right way; mark met); 6% for their breathing modes (7 values, mostly too low; 48% in changes between like cases, with 5 of 5 the right way; mark met); 51% for a shear wall's width in WS₂ (Weston et al., arXiv:1911.12664, who don't define it; 1 value, too high; mark missed); 0.3% for hexagonal layers' lattice constants, against their bulk crystals' (11 values, mostly too high; 2.2% in changes between like cases, with 53 of 53 the right way; mark met); 1.6% for the distances between layers' middles, against their bulk crystals' (13 values, mostly too high; 3.4% in changes between like cases, with 67 of 67 the right way; mark met). The marks are our own, and were set beforehand.", "Barriers and binding energies weren't checked against measurements. In an early sample of these bilayers, the bridge's energy differs from the RPA's by 6% (40 cases, and 30% at worst) in r²SCAN+rVV10, and by 77% (40 cases, mostly above, and 124% at worst) in HSE06-D3(BJ). Neither the RPA nor HSE06-D3(BJ) has its own spacings, on which that energy depends steeply.", "The LDA has no long-range dispersion. Its binding energies in an early sample of bilayers differ from r²SCAN+rVV10's by 34% (144 cases, mostly below, and 50% at worst).", "In an early sample, Quantum ESPRESSO differs from VASP by 7% (47 cases, mostly below, and at worst −9.9 against +1.9 mV) in the step, and 11% (56 cases, mostly below, and 18% at worst) in the bridge's energy. Each such percentage is the sum of the differences' sizes over the sum of the values'. A later case can differ by more than the sample's worst.", "A Janus layer's own step differs between the codes through Quantum ESPRESSO's potentials, which were made for PBE. In one MoSSe layer its step is 11% under VASP's with PseudoDojo's and 5% over with SG15's, while harder potentials move VASP's by under 2%.", "Band edges and gaps weren't checked against measurements. These methods' gaps, HSE06's included, are usually under a free layer's quasiparticle gap."], "layers_from_the_bottom": [{"layer": "SnS₂", "structure": "octahedral (T)", "r²SCAN+rVV10": {"own_lattice_constant_A": 3.655, "strain_percent": -4.0, "size_of_its_own_step_V": 0.0}}], "symmetry": "The two hollow stackings are each other's mirror images, with the same energy and opposite dipoles. So only the first is listed, and the bridge and the eclipsed stacking have no vertical dipole.", "lattice_constant_A": {"r²SCAN+rVV10": 3.509, "rev-vdW-DF2": 3.529, "optB86b-vdW": 3.523, "LDA": 3.474}, "binding_energy_in_the_lower_hollow_meV_per_A2": {"r²SCAN+rVV10": 16.27, "LDA": 10.27}, "stackings": {"first hollow": {"sites": "AbC AcB", "spacing_A": {"r²SCAN+rVV10": 3.134, "rev-vdW-DF2": 3.017, "optB86b-vdW": 3.032, "LDA": 2.875}, "potential's_step_mV": {"r²SCAN+rVV10": -2.2, "rev-vdW-DF2": 5.3, "optB86b-vdW": 4.3, "LDA": 4.3, "HSE06-D3(BJ)": -2.4}, "upward_force_left_on_the_upper_layer_eV_per_A_per_cell": {"HSE06-D3(BJ)": -0.087}, "electrons_moved_up_1e12_per_cm2": {"r²SCAN+rVV10": [0.06]}, "rise_of_the_mean_potential_at_the_atoms_between_the_layers_mV": {"r²SCAN+rVV10": -1.1, "rev-vdW-DF2": 7.0, "rev-vdW-DF2 with spin–orbit coupling": 7.0, "optB86b-vdW": 5.9, "LDA": 7.0, "HSE06": -1.5}, "shear_mode_of_rigid_layers_per_cm": {"r²SCAN+rVV10": 16.9, "rev-vdW-DF2": 18.3, "optB86b-vdW": 18.0, "LDA": 20.1}, "breathing_mode_of_rigid_layers_per_cm": {"r²SCAN+rVV10": 31.6, "rev-vdW-DF2": 32.3, "optB86b-vdW": 32.1, "LDA": 33.0}, "gap_eV": {"r²SCAN+rVV10": 1.686, "rev-vdW-DF2": 1.195, "rev-vdW-DF2 with spin–orbit coupling": 1.196, "optB86b-vdW": 1.217, "LDA": 1.121, "HSE06": 2.193}, "valence_and_conduction_edges_against_the_vacuum_above_eV": {"r²SCAN+rVV10": [-6.704, -5.018], "rev-vdW-DF2": [-6.535, -5.339], "rev-vdW-DF2 with spin–orbit coupling": [-6.532, -5.336], "optB86b-vdW": [-6.487, -5.27], "LDA": [-6.418, -5.298], "HSE06": [-6.994, -4.801]}, "their_places": {"r²SCAN+rVV10": ["0.23 of the way from Γ to M, with 50% and 50% on the layers from the bottom", "M, with 42% and 58% on the layers from the bottom"], "rev-vdW-DF2 with spin–orbit coupling": ["0.19 of the way from Γ to M, with 56% and 44% on the layers from the bottom", "M, with 40% and 60% on the layers from the bottom"], "HSE06": ["0.22 of the way from Γ to M, with 50% and 50% on the layers from the bottom", "M, with 44% and 56% on the layers from the bottom"]}}, "bridge": {"sites": "midway between the hollows", "energy_over_the_first_hollow_meV_per_cell": {"r²SCAN+rVV10": 12.84, "LDA": 16.04, "HSE06-D3(BJ)": 19.66, "RPA@PBEsol": 11.04}, "spacing_A": {"r²SCAN+rVV10": 3.24, "LDA": 3.02}, "upward_force_left_on_the_upper_layer_eV_per_A_per_cell": {"HSE06-D3(BJ)": -0.083}}, "eclipsed": {"sites": "AbC CbA", "energy_over_the_first_hollow_meV_per_cell": {"r²SCAN+rVV10": 62.43, "optB86b-vdW": 67.6, "LDA": 62.31, "HSE06-D3(BJ)": 95.79}, "spacing_A": {"r²SCAN+rVV10": 3.735, "rev-vdW-DF2": 3.652, "optB86b-vdW": 3.649, "LDA": 3.617}, "upward_force_left_on_the_upper_layer_eV_per_A_per_cell": {"HSE06-D3(BJ)": -0.07}}}, "sliding_between_the_hollows": {"change_in_the_step_from_the_first_to_the_second_mV": {"r²SCAN+rVV10": 4.5, "rev-vdW-DF2": -10.7, "optB86b-vdW": -8.6, "LDA": -8.6, "HSE06-D3(BJ)": 4.9}, "half_the_change_in_polarisation_pC_per_m": {"r²SCAN+rVV10": 0.02, "rev-vdW-DF2": 0.047, "optB86b-vdW": 0.038, "LDA": 0.038, "HSE06-D3(BJ)": 0.022}, "methods_agree_on_that_change's_sign": "no", "barrier_from_the_lower_hollow_meV_per_cell": {"r²SCAN+rVV10": 12.84, "LDA": 16.04}, "barrier_from_the_lower_hollow_meV_per_A2": {"r²SCAN+rVV10": 1.204, "LDA": 1.535}, "largest_shear_stress_out_of_the_lower_hollow_MPa": {"r²SCAN+rVV10": 300.0, "optB86b-vdW": 331.0, "LDA": 392.0}}, "lone_wall_between_opposite_domains": {"model": "These are worked out from each method's sliding curve and the layer's stiffness, by the continuum Frenkel–Kontorova model of two flat sheets that share the strain, and not from a cell with a wall in it. A shear wall runs along the slip, and a tensile one across it. The width is the slip over its steepest gradient.", "layer's_C11_and_C12_N_per_m": {"r²SCAN+rVV10": [110.2, 31.9], "rev-vdW-DF2": [97.1, 28.1], "optB86b-vdW": [98.5, 28.7], "LDA": [103.8, 31.2]}, "shear_wall's_energy_eV_per_nm": {"r²SCAN+rVV10": 0.734, "rev-vdW-DF2": 0.735, "optB86b-vdW": 0.73, "LDA": 0.798}, "shear_wall's_width_nm": {"r²SCAN+rVV10": 4.56, "rev-vdW-DF2": 4.06, "optB86b-vdW": 4.11, "LDA": 3.85}, "tensile_wall's_energy_eV_per_nm": {"r²SCAN+rVV10": 1.231, "rev-vdW-DF2": 1.234, "optB86b-vdW": 1.226, "LDA": 1.349}, "tensile_wall's_width_nm": {"r²SCAN+rVV10": 7.66, "rev-vdW-DF2": 6.81, "optB86b-vdW": 6.91, "LDA": 6.52}}, "r²SCAN+rVV10_along_the_long_diagonal": {"shift_from_the_eclipsed_stacking_A": [0.0, 1.013, 2.026, 2.532, 3.039], "energy_meV_per_cell": [62.43, 39.06, 0.0, 7.31, 12.84], "spacing_A": [3.735, 3.481, 3.134, 3.192, 3.24], "potential's_step_mV": [0.0, -0.3, -2.2, -1.3, 0.0]}, "r²SCAN+rVV10_structure_in_the_first_hollow": {"cell_A": [[3.0389, -1.7545, 0.0], [3.0389, 1.7545, 0.0], [0.0, 0.0, 24.0]], "fractional_positions": {"S": "0.0000 0.0000 0.3082; 0.6667 0.6667 0.4347; 0.0000 0.0000 0.5653; 0.3333 0.3333 0.6918", "Sn": "0.3333 0.3333 0.3715; 0.6667 0.6667 0.6285"}}, "run_times": ["r²SCAN+rVV10 relaxation in VASP, 8 runs (3 to 6 atoms): 58 to 294 s each on 8 vCPUs (AMD EPYC).", "r²SCAN+rVV10 relaxation in VASP, 4 runs (6 atoms): 204 to 447 s each on 16 vCPUs (AMD EPYC, Intel Xeon).", "r²SCAN+rVV10 single point and bands in VASP (6 atoms): 168 s on 16 vCPUs (AMD EPYC).", "r²SCAN+rVV10 single points in VASP, 2 runs (6 atoms): 137 to 704 s each on 8 vCPUs (AMD EPYC).", "rev-vdW-DF2 relaxation in VASP, 10 runs (3 to 6 atoms): 38 to 437 s each on 8 vCPUs (AMD EPYC).", "rev-vdW-DF2 single point and bands in VASP (6 atoms): 119 s on 8 vCPUs (Intel Xeon).", "rev-vdW-DF2 single point and bands with spin–orbit coupling in VASP (6 atoms): 365 s on 16 vCPUs (AMD EPYC).", "rev-vdW-DF2 single points in VASP (6 atoms): 193 s on 8 vCPUs (AMD EPYC).", "optB86b-vdW relaxation in VASP, 10 runs (3 to 6 atoms): 36 to 203 s each on 8 vCPUs (AMD EPYC, Intel Xeon).", "optB86b-vdW single point and bands in VASP (6 atoms): 114 s on 8 vCPUs (Intel Xeon).", "optB86b-vdW single points in VASP (6 atoms): 206 s on 8 vCPUs (AMD EPYC).", "LDA relaxation in VASP, 10 runs (3 to 6 atoms): 10 to 207 s each on 8 vCPUs (AMD EPYC, Intel Xeon).", "LDA single point and bands in VASP (6 atoms): 63 s on 8 vCPUs (AMD EPYC).", "LDA single points in VASP (6 atoms): 169 s on 8 vCPUs (Intel Xeon).", "HSE06-D3(BJ) single point in VASP, 3 runs (6 atoms): 961 to 1,513 s each on 32 vCPUs (AMD EPYC, Intel Xeon).", "r²SCAN+rVV10 single points with spin in VASP (6 atoms): 336 s on 8 vCPUs (Intel Xeon).", "r²SCAN+rVV10 single points of the layers, together and alone, in VASP (6 atoms): 204 s on 8 vCPUs (AMD EPYC).", "RPA single point on PBEsol's orbitals in VASP, 2 runs (6 atoms): 2,366 to 2,912 s each on 32 vCPUs (AMD EPYC)."]}